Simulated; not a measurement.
{"subject": "Diffusion of one Os adatom on bare TiN(111), ending in Ti", "series": ["Adatoms on bare TiN(111), ending in Ti, in which the adatom changes", "Os adatoms on bare faces of compounds and semiconductors, in which the substrate changes"], "substrate": "The cell has Ti₄₈N₃₆O₁₂ and one adatom, in 10.35 × 10.35 Å at 120°, and is 23.7 Å high. The slab was cut from the bulk crystal, with 7 atomic layers, of which 4 are Ti. The lowest 3 are held at the bulk's places. A held layer of O covers its back. Its lattice constants are r²SCAN+rVV10's. This slab's lowest state is magnetic in r²SCAN+rVV10, and more weakly so in RPBE, which wasn't checked against a measurement. In rev-vdW-DF2 the slab's moments of over 0.3 μB are all parallel. The clean slab was relaxed in each semilocal method, also from one random shake, which found nothing lower by over 0.02 eV.", "method": {"rev-vdW-DF2": "Plane-wave PAW in the DFT code, with a cutoff of 510 eV (the middle of a smooth one), 3 × 3 k-points centred on Γ, Gaussian smearing of 0.15 eV extrapolated to zero, and a dipole correction. Spin is collinear, with a free moment. Each site and saddle is converged to 0.03 eV/Å on DFT's own forces, and each saddle's DFT curvature along its path is negative or nearly zero, unless a doubt says otherwise. Forces had an SCF tolerance of 1e-6 eV an atom, which is looser than the default. Each energy had the default, and the program's search for lower electronic states. In a magnetic slab that search keeps the order of the slab's moments.", "r²SCAN+rVV10": "Converged in the same way in the same cell, with a cutoff of 570 eV. Its points began at rev-vdW-DF2's, and it had no search of its own for other sites or paths.", "RPBE": "Converged in the same way in the same cell, with a cutoff of 510 eV. Its points began at rev-vdW-DF2's, and it had no search of its own for other sites or paths.", "search": "The learned potential PET-MAD-S v1.6.0, corrected to this case's 15 rev-vdW-DF2 points, proposed the structures. From 6 unlike places it found 2 sites and traced 2 paths between sites. Exchange with the surface's atoms isn't covered. Every energy here is DFT's, but which sites a saddle joins, and the stability of each point in other directions, rest on that corrected potential.", "left_out": "The energies have no zero-point or thermal part, and no spin–orbit coupling. The cell is neutral, and the surface has no defects but those named."}, "known_errors": ["Against 87 measured barriers on flat faces, mostly of metals, r²SCAN+rVV10's median error is 26% (0.08 eV), more often too high than too low, which misses our mark of 20%. Between cases that share an adatom or a substrate and differ by over 0.1 eV, it has the right order in 169 of 186 pairs, with a mean error of 47% of the mean difference. The measurements have errors too, and those of different laboratories sometimes differ severalfold. Only 9 of them aren't on metals (Ge(001), Si(001), TiO2(110), graphene), and there the median error is 31% (0.09 eV), or 26% in PBEsol.", "Against 26 measured adsorption energies of metal atoms, nearly all on metals, r²SCAN+rVV10's median error is 26% (0.53 eV; always guessing the measured median gives 15%), and it binds too strongly in 21. That misses our mark of 10%.", "A harder search from other starts, begun on another potential, was made for 19 random cases of this sort (4 slower ones, on the less symmetric faces above all, had not ended, and may do worse). It changed 1 of 18 barriers by over 0.03 eV (+0.12 eV), and 3 more had a value in only one of the searches. Rearranged structures are only met by chance, and it met one over 0.1 eV below the usual search's lowest in 4 of those cases. In one its lowest site was 0.1 eV (3%) lower.", "Thicker or wider slabs of this sort weren't tried with an adatom."], "meanings": "An adsorption energy is from the clean slab and the free atom, and is negative where the atom binds. A barrier for hopping is the highest saddle on the lowest route that was found from the adatom's lowest site to a copy of it, less that site's energy. A structure counts as rearranged, and not as a site, if an atom of the slab has left its place, or if the adatom lies over 2 Å below where it would touch the slab from above (by covalent radii).", "doubts": ["Some of these results are doubtful; see the notes after them."], "energies_eV": {"barrier for hopping, in the easiest direction": {"rev-vdW-DF2": 0.322, "r²SCAN+rVV10": 0.37, "RPBE": 0.315}, "adsorption energy": {"rev-vdW-DF2": -8.09, "r²SCAN+rVV10": -7.629, "RPBE": -7.063}}, "agreement_between_methods": ["The barrier for hopping spans 0.055 eV among these 3 methods, or 16% of their mean size.", "The adsorption energy spans 1.027 eV among these 3 methods, or 14% of their mean size.", "They agree on the sign of each energy that more than one of them gives."], "rates_per_second": {"about": "At 25, 100, 250 and 400 °C, for crossing one copy of that saddle from the site that its barrier counts from, by transition-state theory with no tunnelling or recrossing. Every method takes rev-vdW-DF2's prefactors, which treat the adatom alone, on a held slab, as a quantum harmonic oscillator. The prefactors haven't been checked against measurements, and an error of 0.1 eV in a barrier changes a rate 49-fold at 25 °C and 5.6-fold at 400 °C.", "hopping, in the easiest direction": {"prefactor": "1.7e12, 1.7e12, 1.7e12, 1.7e12 (from vibrations of 2.2, 2.2 and 5.3 THz at the site, and 2.9 and 5.2 THz across the saddle)", "rev-vdW-DF2": "6.2e6, 7.7e7, 1.4e9, 6.7e9", "r²SCAN+rVV10": "9.6e5, 1.7e7, 4.7e8, 2.9e9", "RPBE": "8.2e6, 9.6e7, 1.6e9, 7.5e9", "fastest_over_slowest": "8.5, 5.5, 3.4, 2.6"}}, "routes_in_rev-vdW-DF2": {"barrier for hopping, in the easiest direction": "Routes of this height span the whole plane. On the corrected potential one of them has 2 moves, of 1.7 and 1.7 Å, and advances by (2.6, -1.5) Å."}, "sites_and_saddles_in_rev-vdW-DF2": {"lowest site": {"nearest_neighbours_A": "3 Ti at 2.40", "height_over_the_clean_slab's_outermost_atom_A": 1.79, "most_displaced_atom_of_the_slab": "Ti, by 0.10 Å", "adatom's_Bader_charge_e": -1.21, "adatom's_Hirshfeld_moment_muB_along_the_top_layer's": -0.05, "change_in_the_work_function_eV": -0.13, "atoms_around_the_adatom_A": "Os 0.00 0.00 0.00; Ti 0.81 -1.41 -1.76; Ti 0.81 1.41 -1.76; Ti -1.64 0.00 -1.76; N 1.72 0.00 -2.94; N -0.87 -1.49 -2.94; N -0.87 1.49 -2.94; Ti 3.43 0.00 -1.78; Ti -1.72 -2.97 -1.78; Ti -1.72 2.97 -1.78; Ti 0.00 0.00 -4.19"}, "saddle of the hop": {"energy_over_the_lowest_site_eV": 0.322, "nearest_neighbours_A": "2 Ti at 2.32", "height_over_the_clean_slab's_outermost_atom_A": 1.78, "most_displaced_atom_of_the_slab": "Ti, by 0.17 Å", "adatom's_Bader_charge_e": -1.25, "adatom's_Hirshfeld_moment_muB_along_the_top_layer's": -0.04, "change_in_the_work_function_eV": -0.13, "adatom's_rough_share_of_the_motion_along_the_path": 0.94, "atoms_around_the_adatom_A": "Os 0.00 0.00 0.00; Ti -1.19 0.86 -1.80; Ti 1.33 -0.60 -1.80; Ti -1.14 -1.98 -1.69; N -0.35 -0.61 -3.01; Ti 1.31 2.27 -1.69; N -0.34 2.39 -2.91; N 2.24 0.89 -2.91"}, "other site 1": {"energy_over_the_lowest_site_eV": 0.229, "nearest_neighbours_A": "2 Ti at 2.41, 1 Ti at 2.42", "height_over_the_clean_slab's_outermost_atom_A": 1.79, "most_displaced_atom_of_the_slab": "N, by 0.13 Å", "adatom's_Bader_charge_e": -1.23, "adatom's_Hirshfeld_moment_muB_along_the_top_layer's": -0.07, "change_in_the_work_function_eV": -0.11, "atoms_around_the_adatom_A": "Os 0.00 0.00 0.00; Ti 1.65 0.00 -1.76; Ti -0.83 1.43 -1.76; Ti -0.83 -1.43 -1.76; N 0.00 0.00 -3.03; Ti 1.71 2.96 -1.78; Ti 1.71 -2.97 -1.78; Ti -3.43 0.00 -1.78; N 2.59 1.50 -2.90; N 0.01 2.99 -2.90; N 2.59 -1.51 -2.90; N -2.60 1.48 -2.90; N 0.01 -3.00 -2.89; N -2.60 -1.49 -2.89"}}, "clean_surface": {"work_function_eV": {"rev-vdW-DF2": 4.71, "r²SCAN+rVV10": 4.57, "RPBE": 4.34}, "top_layer's_d_band_centre_from_the_Fermi_level_eV": {"rev-vdW-DF2": {"Ti": 1.06}}, "largest_Hirshfeld_moment_of_an_atom_muB": {"rev-vdW-DF2": 0.62, "r²SCAN+rVV10": 0.79, "RPBE": 0.7}}, "free_atom": {"moment_muB": {"rev-vdW-DF2": 4.0, "r²SCAN+rVV10": 4.0, "RPBE": 4.0}}, "notes_on_the_results": {"doubts": ["For the lowest site, the program warned in rev-vdW-DF2 that it couldn't confirm the electronic state as the lowest.", "For the lowest site and other site 1, the program warned in r²SCAN+rVV10 that it couldn't confirm the electronic state as the lowest.", "For the lowest site and other site 1, the program warned in RPBE that it couldn't confirm the electronic state as the lowest."]}, "run_times": ["r²SCAN+rVV10 relaxation of a clean slab (96 atoms): 1,383 s on 16 vCPUs (AMD EPYC).", "rev-vdW-DF2 relaxation of a clean slab, 2 runs (96 atoms): 55 to 459 s each on 16 vCPUs (AMD EPYC).", "search for sites and paths on the learned potential PET-MAD-S v1.6.0 (97 atoms): 96 s on 8 vCPUs (Intel Xeon).", "rev-vdW-DF2 single points that steer the search in the DFT code, 2 runs (97 atoms): 34 to 35 s each on one H100.", "search for sites and paths on the learned potential PET-MAD-S v1.6.0, corrected to the DFT points so far, 2 runs (97 atoms): 139 to 218 s each on 8 vCPUs (AMD EPYC, Intel Xeon).", "rev-vdW-DF2 points that settle a minimum, and its search for lower states, in the DFT code, 2 runs (97 atoms): 77 to 110 s each on one H100.", "rev-vdW-DF2 points that settle a saddle, and its search for lower states, in the DFT code (97 atoms): 102 s on one H100.", "rev-vdW-DF2 single point of a clean slab, with the search for lower states, in the DFT code (96 atoms): 538 s on 16 vCPUs (AMD EPYC).", "rev-vdW-DF2 states of a free atom in the DFT code (1 atoms): 53 s on 8 vCPUs (AMD EPYC).", "rev-vdW-DF2 single points for the adatom's vibrations in the DFT code, 2 runs (97 atoms): 49 to 53 s each on one H100.", "r²SCAN+rVV10 single point of a clean slab, with the search for lower states, in the DFT code (96 atoms): 1,180 s on 16 vCPUs (AMD EPYC).", "r²SCAN+rVV10 states of a free atom in the DFT code (1 atoms): 363 s on 8 vCPUs (AMD EPYC).", "r²SCAN+rVV10 points that settle a minimum, and its search for lower states, in the DFT code, 2 runs (97 atoms): 110 to 174 s each on one H100.", "r²SCAN+rVV10 points that settle a saddle, and its search for lower states, in the DFT code (97 atoms): 186 s on one H100.", "RPBE relaxation of a clean slab, 2 runs (96 atoms): 45 to 466 s each on 16 vCPUs (AMD EPYC).", "RPBE single point of a clean slab, with the search for lower states, in the DFT code (96 atoms): 516 s on 16 vCPUs (AMD EPYC).", "RPBE states of a free atom in the DFT code (1 atoms): 70 s on 8 vCPUs (AMD EPYC).", "RPBE points that settle a minimum, and its search for lower states, in the DFT code, 2 runs (97 atoms): 75 to 113 s each on one H100.", "RPBE points that settle a saddle, and its search for lower states, in the DFT code (97 atoms): 84 s on one H100."]}